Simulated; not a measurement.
{"formula": "SiO2", "space_group": "Cmce", "property": "electric field gradients and quadrupole couplings", "method": {"name": "r²SCAN", "program": "dft", "known_error": "In our tests on 74 crystals, 83 quadrupole couplings of various elements lay typically 10% from the measured ones, and within 25% four times in five, though small ones can be far off."}, "notes": ["The gradients are for atoms at rest. Vzz is the tensor's principal value of largest size. A coupling is the size of eQVzz/h, for the isotope's tabulated quadrupole moment Q (Stone, IAEA, INDC(NDS)-0833, 2021). A site's number counts its element's sites in the structure's order.", "The remaining notes are on the crystal's structure and ground state.", "The gap in r²SCAN is typically 20 to 30% too narrow, by our tests."], "caution": "Some of these results are doubtful; see the notes after them.", "structure": {"cell": {"a": 9.068, "b": 10.15, "c": 8.954}, "sites": [["Si", "16g", 0.1699, 0.1353, 0.0921], ["O", "8c", 0.25, 0.25, 0], ["O", "8d", 0.1784, 0, 0], ["O", "8e", 0.25, 0.1147, 0.25], ["O", "8f", 0, 0.1756, 0.1199]], "relaxed_in": "r²SCAN", "starting_structure": "a calculated one from the Open Quantum Materials Database"}, "values": {"sites": {"Si": {"Vzz_1e21_V_per_m2": -0.47, "asymmetry": 0.91}, "O1": {"Vzz_1e21_V_per_m2": 10.2, "asymmetry": 0.02, "Vzz_axis": "towards a neighbouring Si", "isotope": "17O", "quadrupole_coupling_size_MHz": 6.29, "highest_NQR_line_MHz": 1.89}, "O2": {"Vzz_1e21_V_per_m2": 10.1, "asymmetry": 0.02, "Vzz_axis": "towards a neighbouring Si", "isotope": "17O", "quadrupole_coupling_size_MHz": 6.22, "highest_NQR_line_MHz": 1.87}, "O3": {"Vzz_1e21_V_per_m2": 9.98, "asymmetry": 0.05, "Vzz_axis": "towards a neighbouring Si", "isotope": "17O", "quadrupole_coupling_size_MHz": 6.18, "highest_NQR_line_MHz": 1.85}, "O4": {"Vzz_1e21_V_per_m2": 9.22, "asymmetry": 0.17, "Vzz_axis": "along a", "isotope": "17O", "quadrupole_coupling_size_MHz": 5.71, "highest_NQR_line_MHz": 1.7}}}, "ground_state": {"method": "r²SCAN", "program": "dft", "energy_above_hull_meV_per_atom": 20, "magnetic_order": "none"}, "notes_on_the_results": {"notes": ["By Löwdin's projections, O1's p orbital along the axis of Vzz holds 1.60 electrons, and the two across it 1.83 each on average; O2's p orbital along the axis of Vzz holds 1.60 electrons, and the two across it 1.83 each on average; O3's p orbital along the axis of Vzz holds 1.60 electrons, and the two across it 1.83 each on average. These counts move charge from anions to cations, so they compare only between sites with like neighbours, and to about 0.03 electron. In our tests such counts followed large changes of a gradient, but not always those of about 10%.", "Where the asymmetry is near 1, Vzz's sign and axis say little.", "The remaining notes are on the crystal's structure and ground state.", "The crystal lies 20 meV per atom above another structure of this formula, a measured one (COD 9005017) in space group P3_221."]}, "run_times": {"this_property": ["r²SCAN single point with electric field gradients (24 atoms, 108 k-points): 8 s on 16 vCPUs (Intel Xeon).", "r²SCAN single point (24 atoms, 108 k-points): 8 s on 16 vCPUs (Intel Xeon).", "Together these used 4.3 vCPU-minutes."]}}